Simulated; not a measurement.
{"formula": "La2Si2O7", "space_group": "P2_1/c", "property": "Seebeck coefficient against doping and temperature", "of": {"carriers": "holes"}, "method": {"name": "Boltzmann equation at a constant relaxation time, on r²SCAN's bands with spin–orbit coupling", "program": "The DFT code and BoltzTraP2 26.3.1", "known_error": "In our only tests with gaps over 1 eV in r²SCAN, on three oxides and TiCoSb, whose gaps reach 2.2 eV, it fell short of all 14 measured coefficients, typically by a third. Our checks add no k-points between the lines that a note describes, so a value can occasionally be off by several times what they show, above all where many bands cross near an edge, as in a supercell."}, "notes": ["Each mass is that of one parabolic band with as many holes and the same conductivity or Seebeck coefficient.", "The values without an axis are for grains of all orientations side by side. In so low a symmetry the axes are the conductivity's principal ones, which are found anew at each doping and temperature.", "While one sign of carrier conducts, the coefficient depends on how the relaxation time changes with energy, and not on its length. The second set of values has scattering in proportion to the density of states, which in doped crystals missed measurements by more, nearly always falling short, and sometimes had the wrong sign.", "Doping only moves the Fermi level in the static crystal's bands, which is crude at 10²¹ per cm³. Phonon drag and polarons are left out, and whether the crystal can be so doped or so heated isn't calculated.", "The remaining notes are on the crystal's structure and ground state.", "A crystal with this formula and space group has been made, but this one began from another, predicted structure, and needn't have the same arrangement of atoms.", "The gap in r²SCAN is typically 20 to 30% too narrow, by our tests."], "caution": "Some of these results are doubtful; see the notes after them.", "values": {"net_doping_per_cm3": [1e+18, 1e+19, 1e+20, 1e+21], "seebeck_coefficient_microvolt_per_K": {"300 K": [652, 455, 266, 126], "600 K": [788, 589, 393, 210], "900 K": [850, 652, 454, 261]}, "seebeck_coefficient_with_scattering_by_density_of_states_microvolt_per_K": {"300 K": [570, 372, 180, 13], "600 K": [688, 490, 293, 108], "900 K": [760, 561, 364, 173]}, "seebeck_coefficient_by_axis_microvolt_per_K": {"best conducting": {"300 K": [655, 458, 271, 128], "600 K": [794, 596, 399, 214], "900 K": [854, 656, 458, 264]}, "second": {"300 K": [659, 461, 269, 129], "600 K": [791, 592, 396, 213], "900 K": [854, 656, 458, 266]}, "third": {"300 K": [642, 445, null, null], "600 K": [null, null, null, null], "900 K": [null, null, null, null]}}, "conductivity_over_relaxation_time_1e18_per_ohm_m_s": {"300 K": [0.0077, 0.077, 0.73, 5.2], "600 K": [0.004, 0.04, 0.39, 3.4], "900 K": [0.0027, 0.027, 0.27, 2.5]}, "conductivity_over_relaxation_time_by_axis_1e18_per_ohm_m_s": {"best conducting": {"300 K": [0.0082, 0.082, 0.79, 5.9], "600 K": [0.0044, 0.044, 0.44, 3.8], "900 K": [0.0031, 0.031, 0.31, 2.9]}, "second": {"300 K": [0.0075, 0.075, 0.72, 5.0], "600 K": [0.004, 0.04, 0.39, 3.4], "900 K": [0.0028, 0.028, 0.27, 2.6]}, "third": {"300 K": [0.0075, 0.074, 0.7, null], "600 K": [null, null, null, null], "900 K": [null, null, null, null]}}, "fermi_level_below_the_valence_band_top_eV": {"300 K": [-0.13, -0.07, -0.01, 0.07], "600 K": [-0.35, -0.23, -0.11, 0.02], "900 K": [-0.59, -0.41, -0.23, -0.05]}, "conductivity_mass_in_electron_masses": {"300 K": [3.6, 3.7, 3.8, 5.4], "600 K": [7.1, 7.1, 7.2, 8.3], "900 K": [10, 10, 10, 11]}, "seebeck_mass_in_electron_masses": {"300 K": [3.4, 3.4, 3.6, 4.8], "600 K": [4.9, 4.9, 4.9, 5.2], "900 K": [5.3, 5.3, 5.3, 5.3]}, "highest_power_factor_over_relaxation_time_1e10_W_per_m_K2_s": {"300 K": 8.3, "600 K": 15, "900 K": 17}, "doping_at_that_power_factor_per_cm3": {"300 K": 1e+21, "600 K": 1e+21, "900 K": 1e+21}, "seebeck_coefficient_at_that_power_factor_microvolt_per_K": {"300 K": 126, "600 K": 210, "900 K": 261}, "gap_of_these_bands_eV": 5.16}, "structure": {"cell": {"a": 4.713, "b": 11.574, "c": 5.885, "beta": 95.57}, "sites": [["La", "4e", 0.3769, 0.1478, 0.5942], ["Si", "4e", 0.1382, 0.6086, 0.3656], ["O", "2a", 0, 0, 0], ["O", "4e", 0.1194, 0.1938, 0.2323], ["O", "4e", 0.2839, 0.5556, 0.1463], ["O", "4e", 0.3681, 0.6773, 0.5384]], "relaxed_in": "r²SCAN", "starting_structure": "a calculated one from the Open Quantum Materials Database"}, "ground_state": {"method": "r²SCAN", "program": "dft", "energy_above_hull_meV_per_atom": 57, "magnetic_order": "none"}, "notes_on_the_results": {"notes": ["The bands have a gap of 5.16 eV, against a gap of 5.15 eV without spin–orbit coupling. r²SCAN puts empty f bands too low and filled ones too high, so these results would be unreliable if the narrow f bands of La lay near a band edge, which this calculation doesn't tell.", "Within 0.3 eV of their top, the valence bands have maxima at the zone-boundary point k = (0.5, 0, 0) (one valley), at Γ (one valley, 0.09 eV lower), at the zone-boundary point k = (0.5, 0, −0.5) (one valley, 0.10 eV lower), at the zone-boundary point k = (0, 0.5, 0) (one valley, 0.12 eV lower) and further off at other points. Here k is in the reciprocal axes of the conventional cell. Valleys with a barrier of under 15 meV between them count as one. Where two bands cross, the interpolation can make the crossing look like a valley.", "The sums count the calculated bands' states within 1.2 eV of the band edges, with BoltzTraP2's limit on the Fermi function's argument (fd._FD_XMAX) set to 60. For the second set, our script finds the mean squared velocity at each energy in bins of 0.005 meV, on up to eight randomly shifted k-meshes.", "BoltzTraP2 interpolated the bands from 621 k-points that symmetry leaves distinct, and misses further points near the edges by about 3 meV. The crystal's lattice planes lie up to 11.6 Å apart, so each k-point near a band edge was put on a line of 16 across the zone, at right angles to those planes. As a check, the sums were repeated with lines of half as many, and with a Fourier series that is smoother from one line to the next, each time with other random shifts. That changes the given tables of Seebeck coefficients and conductivities by 4% or less, with a coefficient's size taken as at least 86 μV/K and at most 500. Any that it changes by over 5%, or doesn't give, is null, as is an axis's coefficient wherever its conductivity is. So is any mass or power factor that rests on one, or itself changes by over 10%, or whose best doping isn't settled.", "The highest power factor is sought among the dopings of 10¹⁷ to 10²¹ per cm³ that give the coefficient the carriers' own sign, and leave the Fermi level within 0.5 eV of the gap. At 300, 600 and 900 K it is still rising at one of those limits.", "The remaining notes are on the crystal's structure and ground state.", "The crystal lies 57 meV per atom above another structure of this formula, in space group P4_1."]}, "run_times": {"this_property": ["r²SCAN+SOC single point with band energies, 3 runs (22 atoms, 30 k-points): from 25 s (bands at 47 k-points) to 46 s (bands at 86 k-points) on 16 vCPUs (AMD EPYC), summing to 97 s.", "r²SCAN+SOC single point with band energies, 3 runs (22 atoms, 30 k-points): from 59 s (bands at 167 k-points) to 2.6 min (bands at 166 k-points) on 16 vCPUs (Intel Xeon), summing to 4.6 min.", "BoltzTraP2, band interpolation and Boltzmann transport, 3 runs (22 atoms, 36 bands): from 57 s (335 irreducible k-points) to 82 s (621 irreducible k-points) on 4 vCPUs (AMD EPYC), summing to 3.5 min.", "BoltzTraP2, band interpolation and search for valleys (22 atoms, 36 bands, 128 irreducible k-points): 4 s on 4 vCPUs (AMD EPYC).", "Together these used 1.9 vCPU-hours."]}}